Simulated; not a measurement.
{"formula": "K2CdGeTe4", "space_group": "I-42m", "property": "refractive index and optical absorption", "method": {"name": "r²SCAN+rVV10 by independent particles, moved to HSE06's gap, without excitons, local fields, phonons or spin–orbit coupling", "program": "dft", "known_error": "In our tests on 54 crystals with direct gaps over 1.2 eV, it missed the refractive index measured below the gap by 3% on average, while Abbe numbers were about a quarter too high, and absorption near the edge was often only half the measured."}, "notes": ["If p, d or f levels of Te form a band edge, spin–orbit coupling mixes them, which can brighten a weak or forbidden transition, though not one that parity forbids, and can shrink the spread between polarisations.", "The onsets share the error of HSE06's gap. In our tests on 150 semiconductors to which it gave 1 to 4 eV, HSE06 missed the measured gap by 0.3 eV on average, and was up to about 1 eV too narrow in ionic ones.", "Coordinates of k are in the reciprocal axes of the conventional cell.", "The remaining notes are on the crystal's structure and ground state.", "Without spin–orbit coupling, a narrow gap in r²SCAN+rVV10 of a compound of Sb, Te, Hg or Tl can be too wide as well as too narrow.", "With spin–orbit coupling a gap in r²SCAN+rVV10 is usually too narrow, so it needn't be nearer the real one than the gap without."], "caution": "Some of these results are doubtful; see the notes after them.", "structure": {"cell": {"a": 8.519, "c": 7.214}, "sites": [["K", "4c", 0, 0.5, 0], ["Cd", "2a", 0, 0, 0], ["Ge", "2b", 0, 0, 0.5], ["Te", "8i", 0.1709, 0.1709, 0.2759]], "relaxed_in": "r²SCAN+rVV10", "starting_structure": "a calculated one, made by putting other elements into a structure from the Materials Project or the Crystallography Open Database and relaxing it with the learned potential PET-OMat"}, "values": {"refractive_index_at_long_wavelengths": 2.68, "electronic_permittivity": 7.17, "refractive_index_at_589_nm": 3.21, "refractive_index_at_589_nm_by_polarisation": {"across c": 3.05, "along c": 3.5}, "birefringence_at_long_wavelengths": 0.305, "birefringence_at_589_nm": 0.45, "abbe_number": null, "onset_of_direct_absorption_at_1_per_μm_eV": 1.88, "onset_above_band_gap_eV": 0.74, "onset_of_direct_absorption_at_10_per_μm_eV": 2.35, "direct_absorption_at_589_nm_per_μm": 2.6, "efficiency_of_an_ideal_solar_cell_0.5_μm_thick_by_direct_absorption_percent": 16.2}, "ground_state": {"method": "r²SCAN+rVV10", "program": "dft", "energy_above_hull_meV_per_atom": 0, "magnetic_order": "none"}, "notes_on_the_results": {"notes": ["Every transition is moved up by 0.47 eV, which makes the least direct gap 1.31 eV, as in HSE06. The band gap in HSE06 is 1.13 eV, and without phonons nothing is absorbed between the two.", "The transition across r²SCAN+rVV10's least direct gap, at the zone-boundary point k = (1, 0, 0), is forbidden or nearly so: its Kane energy 2|p|²/m is under 0.01 eV. The first transition at that point whose mean Kane energy is 1 eV or more lies 2.13 eV higher.", "Direct absorption that is under 1 per μm, but can still matter in a thick piece, begins at the least direct gap of 1.31 eV.", "Some polarisation reaches 1 per μm at 1.81 eV, and at 1.96 eV all of them do, a spread of 0.15 eV. By axis, it is first reached at 1.81 eV across c and 1.96 eV along c.", "Up to 8 eV, the mean ε₂, smoothed by 0.1 eV, has peaks of 8.0 at 3.0 eV, 11 at 4.6 eV, 10 at 5.3 eV and 8.8 at 5.9 eV.", "Light of 589 nm lies above the direct gap, so the index there is the real part of a complex one, which we haven't tested and which can change fast with the wavelength. The mean index rises by 0.2869 from 656 to 486 nm, for an Abbe number of 7.7, which doesn't count, since the crystal absorbs at or near those wavelengths.", "Sunlight (AM1.5G) offers 43.2 mA/cm² above the band gap of 1.13 eV, of which a film 500 nm thick on a mirror, with no reflection at its front, absorbs 21.4 by direct transitions. With only the radiative loss of a perfect absorber with that gap, a film's efficiency would be 16.2%.", "Spin–orbit coupling, which is left out, narrows the least direct gap by 0.05 eV, and may move the onsets by as much."]}, "run_times": {"this_property": ["HSE06 single point with band energies (8 atoms, 4×4×4 k-mesh, bands at 2 k-points): 22 s on 16 vCPUs (AMD EPYC).", "r²SCAN+rVV10 single point with independent-particle optics (8 atoms, 5×5×5 k-mesh, 104 bands, k·p interpolation between the k-points): 95 s on 4 vCPUs (Intel Xeon).", "r²SCAN+rVV10 single point with independent-particle optics (8 atoms, 5×5×5 k-mesh, 1 k-point for the optics, 14 empty bands): 54 s on 4 vCPUs (Intel Xeon).", "Together these used 16 vCPU-minutes."]}}